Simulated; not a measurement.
{"formula": "Mg8Sn3Ge", "space_group": "Pm-3m", "property": "orbital make-up of the electronic states", "method": {"name": "r²SCAN, with Löwdin's projections of the states", "program": "our DFT code", "known_error": "In our tests on 61 crystals, our DFT code and VASP agreed within 0.05 eV on a centre and 1 point on a share nine times in ten, but another choice of orbitals often changes a share by 10 to 60% of itself, and typically moves a centre by 0.1 eV, or by 0.3 for an early metal's d and 0.7 for a metal's p."}, "notes": ["Our DFT code projects the states on free atoms' orbitals, made orthogonal by Löwdin's method, and our own script averages over energy, so counts and shares are approximate.", "A shell's centre is the mean energy of the middle 80% of its filled states, over all its element's atoms, and its marks are the means around their 10% and 90% points. Its count includes its share of the bonds, so a formally empty shell has one too.", "Energies are from the valence-band top, and states are counted down to −17 eV. A shell may have gaps between its marks, so its centre is a mean and needn't be a level. Weight in a distant band can pull a mark far out, and the centre too.", "The shares of the highest filled and the lowest empty state are means over any states that are degenerate with them. Those within 0.3 eV can differ, since a flatter band nearby can outweigh that state.", "These states are calculated without spin–orbit coupling, which would split Sn 5p, and could mix or swap the make-up of the band edges.", "The remaining notes are on the crystal's structure and ground state.", "The ground state's two gaps alone don't show whether spin–orbit coupling has inverted the bands.", "With spin–orbit coupling a gap in r²SCAN is usually too narrow, unless the bands are inverted, so it needn't be nearer the real one than the gap without."], "caution": "Some of these results are doubtful; see the notes after them.", "structure": {"cell": {"a": 6.665}, "sites": [["Mg", "8g", 0.2449, 0.2449, 0.2449], ["Sn", "3c", 0, 0.5, 0.5], ["Ge", "1a", 0, 0, 0]], "relaxed_in": "r²SCAN", "starting_structure": "a calculated one from the Alexandria database"}, "values": {"filled_shells": {"Sn 5s": {"electrons_per_atom": 1.7, "centre_eV": -7.8, "lower_mark_eV": -8.6, "upper_mark_eV": -4.4}, "Sn 5p": {"electrons_per_atom": 4.7, "centre_eV": -2.36, "lower_mark_eV": -4.3, "upper_mark_eV": -0.8}, "Ge 4s": {"electrons_per_atom": 1.7, "centre_eV": -8.77, "lower_mark_eV": -9.4, "upper_mark_eV": -5.4}, "Ge 4p": {"electrons_per_atom": 4.6, "centre_eV": -2.52, "lower_mark_eV": -4.3, "upper_mark_eV": -1.0}}, "shares_within_0.3_eV_of_the_valence_band_top_percent": {"Sn 5p": 74, "Ge 4p": 20, "the rest": 6}, "shares_within_0.3_eV_of_the_conduction_band_bottom_percent": {"Sn 5p": 2, "Sn 5s": 1, "Ge 4p": 1, "the rest": 96}, "shares_of_the_highest_filled_state_percent": {"Sn 5p": 77, "Ge 4p": 21, "the rest": 3}, "shares_of_the_lowest_empty_state_percent": {"Sn 5s": 1, "the rest": 99}}, "ground_state": {"method": "r²SCAN", "program": "our DFT code", "energy_above_hull_meV_per_atom": 12, "magnetic_order": "none"}, "notes_on_the_results": {"notes": ["The rest of the states lies in shells that aren't named, such as most elements' outer s, or in no orbital, as between the atoms. At the conduction-band bottom it is so large that the named shells are a poor description. Most metals' empty p shells aren't projected on, so their neighbours' counts and shares take in part of that weight.", "The remaining notes are on the crystal's structure and ground state.", "In r²SCAN, a gap as narrow as this crystal's is often half the real one, or less."]}, "run_times": {"this_property": ["Our DFT code, r²SCAN single point with density of states (12 atoms, 5×5×5 k-mesh, 9×9×9 k-mesh for the density of states): 11 s on 16 vCPUs (AMD EPYC)."]}}